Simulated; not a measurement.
{"formula": "EuNi2Ga3", "space_group": "Cmcm", "property": "Mössbauer parameters", "of": {"nucleus": "151Eu"}, "method": {"name": "r²SCAN", "program": "dft", "known_error": "In our tests its isomer shifts missed 26 measured ones by 1.3 mm/s on average, of a range of 14."}, "notes": ["The parameters are for atoms at rest. Velocities are for the γ ray of 21.54 keV. The coupling is eQVzz, for the ground level's tabulated quadrupole moment Q of +903 mb (Stone, IAEA, INDC(NDS)-0833, 2021).", "The isomer shift is against EuF₃, from the density at the nucleus by a straight line that is fitted to the measured shifts of 26 sites. It spreads the shifts of Eu(II) about half as widely again as they are measured. For Eu(III) it has held only in oxides and a fluoride. Beside Cl and Br, r²SCAN left that ion partly divalent, and its shift 4 mm/s too low. We haven't compared this nucleus's calculated couplings with measured ones.", "Spin–orbit coupling is left out, which can move the gradients at and beside Eu. In our tests it moved some heavy elements' by next to nothing, and Bi's in Bi₂Se₃ by over half.", "The gradients are those of the magnetic state, whose order, uneven filling of the orbitals or slight distortion can give a site a gradient or an asymmetry that the structure's symmetry forbids.", "In a metal, Eu that is really trivalent or of intermediate valence can come out too nearly divalent, with a shift that is several mm/s too low.", "The remaining notes are on the crystal's structure and ground state.", "r²SCAN puts Eu's filled 4f levels too high, which narrows the gap of a compound of divalent Eu or closes it, and its volume can be 5% too small.", "r²SCAN can choose the wrong magnetic order in a metal."], "values": {"sites": {"Eu": {"isomer_shift_mm_per_s": -8.8, "quadrupole_coupling_mm_per_s": -13.83, "Vzz_1e21_V_per_m2": -11.0, "asymmetry": 0.4, "Vzz_axis": "along a"}}}, "structure": {"cell": {"a": 10.007, "b": 7.738, "c": 5.094}, "sites": [["Eu", "4c", 0, 0.1555, 0.25], ["Ni", "8e", 0.2965, 0, 0], ["Ga", "4c", 0, 0.5612, 0.25], ["Ga", "8g", 0.193, 0.779, 0.25]], "relaxed_in": "r²SCAN", "starting_structure": "a calculated one from the Materials Project"}, "ground_state": {"method": "r²SCAN", "program": "dft", "energy_above_hull_meV_per_atom": 0, "magnetic_order": "antiferromagnetic"}, "notes_on_the_results": {"notes": ["No hyperfine field is given, since in our tests at Eu and Gd its contact part was 3 to 8 times the whole measured field."]}, "run_times": {"this_property": ["r²SCAN single point with electric field gradients, 2 runs (24 atoms, spin-polarised): 2.5 min (240 k-points) and 4.5 min (500 k-points) on 16 vCPUs (AMD EPYC)."]}}